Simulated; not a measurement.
{"formula": "BaCuTeF", "space_group": "P4/nmm", "property": "the gap and the moments in a hybrid functional", "method": {"name": "a hybrid functional, starting from the crystal as relaxed in r²SCAN", "program": "dft", "settings": {"hybrid": "r2SCAN0"}, "run_in": "r²SCAN0", "as_run": ["The DFT code calculated the crystal as relaxed in r²SCAN, with no atom moved, in r²SCAN0, which has 25% exact exchange at every range, with the rest of exchange and correlation from r²SCAN."], "in_general": "Bands and any moments are made self-consistent in the hybrid from the ground state's magnetic order, with atoms held and without spin–orbit coupling. The less a crystal screens, the more exact exchange it needs. In our tests against 125 nonmagnetic solids' measured gaps, HSE06 was mostly nearer where PBE0 gave under 5 eV, which averaged 0.5 too wide. PBE0 was nearer above. Beyond 6.5 eV both fell short. The DFT code gives the levels and the moments, and our own scripts find the band edges among them.", "caveats": ["Spin–orbit coupling, which is left out, may narrow this gap. In our tests on 257 tellurides, pooled over methods from PBE and r²SCAN to hybrids and G₀W₀, it took 0.2 eV off the gap in the median, and up to 0.6."]}, "notes": ["The DFT code calculated the crystal as relaxed in r²SCAN, with no atom moved, in r²SCAN0, which has 25% exact exchange at every range, with the rest of exchange and correlation from r²SCAN."], "values": {"band_gap_by_r²SCAN0_in_eV": 2.83}, "structure": {"origin_choice": 2, "cell": {"a": 4.422, "c": 9.415}, "sites": [["Ba", "2c", 0.25, 0.25, 0.3433], ["Cu", "2a", 0.75, 0.25, 0], ["Te", "2c", 0.25, 0.25, 0.8401], ["F", "2b", 0.75, 0.25, 0.5]], "relaxed_in": "r²SCAN", "starting_structure": "a calculated one from the Materials Project"}, "notes_on_the_results": {"notes": ["Band gap (r²SCAN0): 2.83 eV, direct, at Γ. Spin–orbit coupling, which is left out, may narrow this gap. In our tests on 257 tellurides, pooled over methods from PBE and r²SCAN to hybrids and G₀W₀, it took 0.2 eV off the gap in the median, and up to 0.6. r²SCAN's own gap is 1.23 eV, and direct."]}, "run_times": {"this_calculation": ["r²SCAN0 single point (8 atoms, 72 k-points): 21 s on 16 vCPUs (Intel Xeon)."]}}